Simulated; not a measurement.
{"formula": "Bi5Os2O12", "space_group": "C2/m", "property": "relaxed structure and formation energy", "method": {"name": "r²SCAN", "program": "dft", "known_error": "On oxides and halides in our tests, it missed measured formation enthalpies by 0.07 eV per atom and volumes by 1% on average. Its competing phases and elements may have used any of our builds. Put on one zero, their energies agreed within 0.13 meV per atom in nine of ten, but about one magnetic run in fifty ended in another state."}, "notes": ["A learned potential took the relaxation's first steps, and DFT finished it. No distortion of lower symmetry was looked for, except any that an order of spins or orbitals brings, so the crystal may be unstable against one.", "The values with spin–orbit coupling rest on a further run, with no atom moved and the spins started along c. All the others leave it out. In our tests on four compounds of Pb, formation energies lay 0.12 eV per atom below measured enthalpies on average without the coupling, and 0.03 below with it.", "The hull is built from a list of measured and predicted phases of these elements, in the same method. Most of those were relaxed by a learned potential and then loosely by DFT, which in a few left the potential's cell as it was.", "In our tests the cohesive energies of 22 transition metals missed by 0.4 eV per atom on average, and a compound carries its elements' errors in proportion.", "Without spin–orbit coupling, which lowers free atoms of Tl, Pb, Bi and Po, the cohesive energy is too high.", "A label such as Bi1 counts that element's sites, in the structure's order.", "The formation energy is relative to rhombohedral Bi, hcp Os and O₂ molecules.", "Our list of phases has no other structure of this formula, so none was compared.", "Its gap is called direct or indirect in the zone of the magnetic cell, which is twice as large as the crystal's primitive cell and folds its bands.", "Its band edges weren't searched for again with spin–orbit coupling, so its gap with that may be too wide. Its two gaps alone don't show whether spin–orbit coupling has inverted the bands.", "The magnetic orders were compared without spin–orbit coupling, which is strong on Os, and can change which is lowest.", "r²SCAN can choose the wrong magnetic order, or give one to a crystal that really has none."], "caution": "Some of these results are doubtful; see the notes after them.", "structure": {"cell": {"a": 13.167, "b": 5.716, "c": 7.9, "beta": 110.24}, "sites": [["Bi", "2a", 0, 0, 0], ["Bi", "4i", 0.3017, 0, 0.1543], ["Bi", "4i", 0.3063, 0, 0.6803], ["Os", "4h", 0, 0.2202, 0.5], ["O", "4i", 0.0097, 0, 0.3106], ["O", "4i", 0.4981, 0, 0.657], ["O", "8j", 0.1532, 0.2484, 0.0921], ["O", "8j", 0.1595, 0.2427, 0.6117]], "relaxed_in": "r²SCAN", "before_relaxation": {"source": "a calculated one from the Alexandria database", "space_group": "C2/m", "cell": {"a": 13.118, "b": 5.784, "c": 7.852, "beta": 108.62}, "sites": [["Bi", "2a", 0, 0, 0], ["Bi", "4i", 0.3032, 0, 0.1494], ["Bi", "4i", 0.3059, 0, 0.6718], ["Os", "4h", 0, 0.2207, 0.5], ["O", "4i", 0.0053, 0, 0.3068], ["O", "4i", 0.4988, 0, 0.6587], ["O", "8j", 0.1546, 0.2501, 0.0825], ["O", "8j", 0.1613, 0.2468, 0.5965]]}}, "values": {"formation_energy_eV_per_atom": -1.201, "energy_above_hull_meV_per_atom": 50, "cohesive_energy_eV_per_atom": 4.45, "band_gap_eV": 0.16, "gap_is_direct": false, "least_direct_gap_eV": 0.26, "density_g_per_cm3": 9.63, "volume_Å3_per_atom": 14.68, "magnetic_order": "antiferromagnetic", "kind_of_order_is_decided_in_this_method": true, "net_moment_μB_per_formula_unit": 0.0, "formation_energy_with_spin_orbit_eV_per_atom": -1.081, "band_gap_with_spin_orbit_eV": 0.07, "dimensions_of_bonding": 3, "is_polar": false, "nearest_neighbours_Å": {"Os–O": 1.98, "Bi–O": 2.22}, "neighbours": {"Bi1": "6 O (4 at 2.37 and 2 at 2.41 Å) [BiO₆ octahedron, angles 74 to 106°]", "Bi2": "7 O at 2.28 to 2.65 Å", "Bi3": "7 O (4 at 2.22 to 2.29 and 3 at 2.60 to 2.90 Å)", "Os": "6 O (2 at 1.98, 2 at 1.99 and 2 at 2.03 Å) and 1 Os at 2.52 Å [OsO₆ octahedron, angles 76 to 102°]", "O1": "2 Os at 1.99 Å (78° apart) and 1 Bi at 2.41 Å", "O2": "2 Os at 2.03 Å (104° apart) and 2 Bi at 2.54 and 2.60 Å", "O3": "4 Bi at 2.22 to 2.65 Å", "O4": "1 Os at 1.98 Å and 3 Bi (1 at 2.28, 1 at 2.29 and 1 at 2.90 Å)"}, "shortest_distances_of_other_pairs_Å": {"Bi–Os": 3.45, "Bi–Bi": 3.63}, "lowest_mixture_of_other_formulas": [{"formula": "Bi3Os3O11", "space_group": "Pn-3", "share_of_atoms": 0.447, "formation_energy_eV_per_atom": -1.224, "structure_is_by_analogy": true}, {"formula": "Bi2O3", "space_group": "P2_1/c", "share_of_atoms": 0.329, "formation_energy_eV_per_atom": -1.284, "structure_is_from": "the Materials Project"}, {"formula": "Bi4Os2O11", "space_group": "P-1", "share_of_atoms": 0.224, "formation_energy_eV_per_atom": -1.258, "structure_is_by_analogy": true}], "energy_above_that_mixture_meV_per_atom": 50}, "notes_on_the_results": {"notes": ["Through its 6 O, Bi1 shares edges with 2 Bi, and corners with 8 Bi (Bi–O–Bi 119 to 125°) and 4 Os. Through its 7 O, Bi2 shares edges with 7 Bi and 2 Os, and corners with 3 Bi. Through its 7 O, Bi3 shares edges with 6 Bi and 2 Os, and corners with 3 Bi and 2 Os. Through its 6 O, Os shares edges with 4 Bi and 2 Os, and corners with 4 Bi.", "The relaxed crystal is itself among the listed phases, one from Alexandria.", "Without a U, the gap in r²SCAN of a compound with moments on an open d shell can be several times too narrow."]}, "run_times": {"relaxation_and_ground_state": ["The learned potential PET-MAD, first guess at the structure, which DFT may not use (19 atoms): 16 s on 4 vCPUs (Intel Xeon).", "r²SCAN single point, 2 runs (19 atoms, spin-polarised): 30 s (36 k-points) and 60 s (360 k-points) on 4 vCPUs.", "r²SCAN single point, 18 runs: from 7 s (19 atoms, 120 k-points, spin-polarised, light settings) to 76 s (38 atoms, 90 k-points, spin-polarised) on 16 vCPUs, summing to 9.5 min.", "r²SCAN relaxation, 4 runs (spin-polarised): from 31 s (19 atoms, 180 k-points, 7 steps) to 2.4 min (38 atoms, 36 k-points, 7 steps) on 16 vCPUs, summing to 4.5 min.", "r²SCAN single point with band energies, 4 runs (38 atoms, spin-polarised): from 60 s (30 k-points, bands at 16 k-points) to 3.1 min (90 k-points, bands at 53 k-points) on 16 vCPUs, summing to 7.2 min.", "r²SCAN+SOC single point with band energies (38 atoms, 30 k-points, bands at 16 k-points): 74 s on 16 vCPUs (AMD EPYC).", "Together these used 6.1 vCPU-hours."]}}